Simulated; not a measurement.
{"what": "The least recoil energy that knocks HfCl₂ off a surface, as in sputtering and in the ion step of plasma atomic layer etching", "surface": "a rearranged form of bare monoclinic HfO₂(001), then modified (O replaced by 2 Cl: 3 in the cell, or 2.8 per nm²)", "kick": "It's given to the group HfCl₂, led by its Hf, with ligands that it shared with its neighbours, along the outward normal. All its atoms get the same velocity, whereas a real collision usually hits one. Of a recoil of the Hf alone, only 72% would be the motion of the group as a whole, so its threshold could be quite different.", "series": "Other records change the material, its ending, the modifier, its coverage, the kicked atoms or the angle.", "method": "Born–Oppenheimer molecular dynamics in plane-wave PAW DFT, with r²SCAN in VASP, a cutoff of 400 eV and no dipole correction. It has Γ alone, Gaussian smearing of 0.08 eV, whose free energy it follows, and the PAW files Cl, Hf_pv and O.", "search": "The kicked atoms are given one common velocity, and the rest start still, at 0 K. Velocity Verlet moves them on VASP's forces, with no thermostat and a time step that keeps each move under about 0.1 Å. As bonds stretch, the electrons are solved again from spin-polarised starts, and a lower state is taken. A trial near the threshold then goes back to about where that state became the lower. The energy that it still gains is added to the outward motion of the kicked atoms and their ligands. A trial ends once the leading atom has turned back, or has come clear, with whatever it carries, by 2.5 Å more than the covalent radii's sum and at least 4 Å, or by 0.8 Å less once it's over the whole slab and pulled by under 0.2 eV/Å. One that does neither in 1.6 ps or 700 steps, or that nears the slab's next image, counts as not leaving. One that is clear counts as leaving if it has energy to spare. That is its kinetic energy along the normal, less the binding that remains and the numerical drift of the total energy, of which a hot molecule, or one with atoms that weren't kicked, is charged only its rise's share. The binding comes from the slab and the fragment calculated apart, each neutral and as it stands. Kicks are tried until one that takes it off and one that doesn't lie within 6%. That assumes that a stronger kick never does less, which can fail where the atom runs into others or can take them with it. Where that seemed likely, a weaker kick was tried too.", "limits": "This is one site and one direction, and counts only the first flight. What leaves is taken to be neutral, and the electrons stay in their lowest state that was found. Their total spin is free to change, which a real flight may be too quick for, and would then cost more. There are no vibrations, which would spread the threshold, and no spin–orbit coupling, which would lower it for a heavy open-shell atom. It isn't the ion energy at which sputtering begins, since an ion passes on only part of its energy, and that has to be turned outwards.", "check_against_measurements": "Three thresholds in r²SCAN were checked against electron-beam damage. A threshold's largest part is the energy to free an atom, which was checked by 24 elements' cohesive energies, without zero-point or spin–orbit terms. In r²SCAN those are a mean of 0.36 eV (6%) off, and the differences between elements 0.51 eV (25%), of which 94% have the right sign. The three thresholds meet the marks that were set beforehand, and those differences miss theirs, of 20%. Neither check has a surface of this sort, so it's unchecked.", "slab": "Hf₃₂Cl₆O₆₁, over 106 Å². The slab was cut from the bulk crystal, with 4 trilayers, of which the lowest is held. Its back is bare and relaxed. All that, and any count in its name, describes the surface as it was first made. A further search with nothing added, on learned potentials and then in DFT, found a rearranged form, which is the start here. Its energy against the first, in eV a cell, is -0.35 in r²SCAN+rVV10, -0.07 in RPBE and -0.15 in rev-vdW-DF2. Back bonds broken: 2 Hf–O. New ones: 2 Hf–O. A real surface needn't have this form. The modified layer is the lowest, in r²SCAN+rVV10 in our DFT code, of those that learned potentials proposed after 6,129 trial structures. A plasma leaves a layer that is less ordered, and often thicker. Its lattice is r²SCAN+rVV10's, from our DFT code. Its free atoms were relaxed in r²SCAN in VASP, to a largest force of 0.04 eV/Å.", "threshold_in_r²SCAN": {"eV": 11.2, "between_eV": [10.96, 11.56], "found": "where the spare energy vanishes, by interpolation", "the_Hf_leaves_just_above_it_as": "HfCl₂O", "note": "After a kick of 10.96 eV, HfCl₂O comes clear, but too slowly along the normal to get away. It then still has 1.0 eV of sideways motion, and wasn't followed further, so it might bounce off, and a kick under this threshold remove it in the end."}, "the_kicked_atoms": {"about": "In r²SCAN, before the kick. Bonds are judged by distance, up to 1.25 times the covalent radii's sum, but none is counted between a compound's cations, and only one for an H on a non-metal. Bader's charges scatter by about 0.1 e between like atoms.", "kicked_mass_Da": 249.4, "depth_of_the_Hf_under_the_highest_atom_Å": 2.27, "bonds_to_the_rest_Å": {"Hf–O": [1.9, 2.03, 2.08], "Cl–Hf": [2.89, 3.1]}, "bonds_within_the_group_Å": {"Hf–Cl": [2.34, 2.57]}, "Bader_charges_e": {"the_kicked_Hf": 2.5, "the_whole_group": 1.16, "mean_of_the_atoms_that_hold_it": {"Hf": 2.58, "O": -1.26}}, "the_slab's_gap_on_these_k_points_eV": 4.29}, "frozen_removal_energy": {"about": "The energy to take the kicked atoms far away with every atom frozen, theirs and the slab's, as single points on the r²SCAN structure. The slab and the free atoms are each neutral, and each the lowest that a few starting spins led to. The other methods start from r²SCAN's electronic states, and only rVV10 has long-range dispersion. Nothing relaxes, so it's more than a desorption energy.", "eV": {"r²SCAN": 14.94, "r²SCAN+rVV10": 15.46, "PBEsol": 15.08, "RPBE": 12.82, "HSE06": 14.7}, "the_methods": "agree that it costs energy", "spread_eV": 2.65, "spread_%_of_r²SCAN's": 17.7, "moments_in_r²SCAN_μB": {"free HfCl₂": 0, "the slab that is left": 2.0}}, "trials_in_r²SCAN": [{"kick_eV": 10.96, "outcome": "HfCl₂O comes clear, but would fall back", "after_fs": 1598, "steps_calculated": 534, "highest_rise_of_the_group's_centre_Å": 4.22, "binding_that_remains_eV": 0.09, "spare_eV": -0.25, "drift_of_the_total_energy_%_of_the_kick": 20.2}, {"kick_eV": 11.56, "outcome": "HfCl₂O leaves", "after_fs": 341, "steps_calculated": 115, "highest_rise_of_the_group's_centre_Å": 4.15, "binding_that_remains_eV": 0.08, "spare_eV": 0.33, "drift_of_the_total_energy_%_of_the_kick": 3.6}, {"kick_eV": 12.73, "outcome": "HfCl₂O leaves", "after_fs": 275, "steps_calculated": 93, "highest_rise_of_the_group's_centre_Å": 4.57, "binding_that_remains_eV": 0.11, "spare_eV": 1.62, "drift_of_the_total_energy_%_of_the_kick": 3.1}, {"kick_eV": 21.21, "outcome": "HfCl₂O leaves", "after_fs": 120, "steps_calculated": 53, "highest_rise_of_the_group's_centre_Å": 3.74, "kinetic_energy_along_the_normal_eV": 10.33, "binding_that_remains_eV": 0.22, "spare_eV": 9.91, "drift_of_the_total_energy_%_of_the_kick": 1.2}], "the_slowest_flight_that_left": {"about": "In r²SCAN, after the kick of 11.56 eV. The rise, the kinetic energy and the pull are along the normal, for the centre of mass of the kicked atoms with any ligands that hung on them, less any that have broken away. Their moment is that within the PAW spheres, which hold only part of it.", "columns": ["fs", "rise_Å", "kinetic_energy_eV", "the_cell's_potential_energy_eV", "pull_back_eV_per_Å", "moment_μB"], "rows": [[20.04, 9.58, 1.7, 5.5, 0.0], [38.04, 1.03, 6.88, 3.9, 6.12, 0.0], [62.04, 1.52, 4.22, 5.44, 4.13, 0.0], [92.04, 2.01, 2.85, 6.48, 2.96, 0.0], [131.04, 2.51, 1.65, 7.39, 0.0], [182.04, 3.02, 0.95, 7.75, 1.39, 0.0], [245.04, 3.51, 0.67, 8.12, 1.59, 0.0], [317.03, 4.0, 0.54, 8.13, 1.65, 0.0]], "hardest_pull_eV_per_Å": 6.14, "at_a_rise_of_Å": 0.89, "as_HfCl₂O_comes_clear": {"angle_from_the_normal_deg": 52, "kinetic_energy_of_its_sideways_motion_eV": 0.94, "kinetic_energy_of_its_rotation_and_vibration_eV": 0.62, "kinetic_energy_of_the_slab_eV": 1.41, "largest_move_of_an_atom_of_the_slab_Å": 0.8}}, "tests_of_the_method": {"The frozen removal energy in r²SCAN on a shifted 2×2 mesh": {"eV": 14.98, "difference_eV": 0.05, "difference_%": 0.3}}, "structure": {"about": "In Å, with atoms counted from 0.", "cell": [[10.179, 0.0, 0.0], [0.0, 10.368, 0.0], [0.0, 0.0, 26.4]], "symbols": ["O", "O", "O", "O", "O", "O", "O", "O", "Hf", "Hf", "Hf", "Hf", "Hf", "Hf", "Hf", "Hf", "O", "O", "O", "O", "O", "O", "O", "O", "O", "O", "O", "O", "O", "O", "O", "O", "Hf", "Hf", "Hf", "Hf", "Hf", "Hf", "Hf", "Hf", "O", "O", "O", "O", "O", "O", "O", "O", "O", "O", "O", "O", "O", "O", "O", "O", "Hf", "Hf", "Hf", "Hf", "Hf", "Hf", "Hf", "Hf", "O", "O", "O", "O", "O", "O", "O", "O", "O", "O", "O", "O", "O", "O", "O", "O", "Hf", "Hf", "Hf", "Hf", "Hf", "Hf", "Hf", "Hf", "O", "O", "O", "O", "O", "Cl", "Cl", "Cl", "Cl", "Cl", "Cl"], "positions": [[4.043, 3.686, 2.0], [4.043, 8.87, 2.0], [9.132, 3.686, 2.0], [9.132, 8.87, 2.0], [1.29, 1.035, 2.263], [1.29, 6.219, 2.263], [6.38, 1.035, 2.263], [6.38, 6.219, 2.263], [2.806, 4.949, 2.895], [2.806, 10.134, 2.895], [7.896, 4.949, 2.895], [7.896, 10.134, 2.895], [0.106, 2.399, 3.099], [0.106, 7.583, 3.099], [5.196, 2.399, 3.099], [5.196, 7.583, 3.099], [1.55, 3.67, 3.667], [1.55, 8.854, 3.667], [6.64, 3.67, 3.667], [6.64, 8.854, 3.667], [3.633, 1.3, 3.998], [3.633, 6.484, 3.998], [8.723, 1.3, 3.998], [8.723, 6.484, 3.998], [3.928, 3.982, 4.572], [3.922, 9.155, 4.584], [9.012, 3.985, 4.589], [9.01, 9.163, 4.555], [0.854, 1.621, 5.01], [0.855, 6.802, 5.011], [5.96, 1.598, 4.994], [5.95, 6.794, 5.003], [2.476, 2.805, 5.44], [2.476, 7.99, 5.46], [7.575, 2.803, 5.459], [7.567, 7.995, 5.45], [4.762, 0.218, 5.825], [4.756, 5.408, 5.82], [9.831, 0.209, 5.81], [9.846, 5.414, 5.845], [1.274, 4.217, 6.246], [1.26, 9.383, 6.252], [6.351, 4.205, 6.244], [6.313, 9.32, 6.309], [3.171, 1.286, 6.707], [3.183, 6.472, 6.748], [8.27, 1.264, 6.709], [8.249, 6.477, 6.758], [3.612, 3.827, 7.126], [3.574, 8.995, 7.167], [8.707, 3.781, 7.166], [8.711, 9.011, 7.085], [0.405, 0.916, 7.713], [0.419, 6.129, 7.714], [5.51, 0.971, 7.65], [5.532, 6.161, 7.72], [2.069, 4.971, 8.042], [2.042, 10.128, 8.057], [7.186, 4.916, 8.068], [7.205, 10.157, 8.075], [4.32, 2.374, 8.409], [4.347, 7.587, 8.493], [9.402, 2.318, 8.536], [9.263, 7.565, 8.506], [0.927, 3.495, 8.835], [0.792, 8.717, 8.874], [5.992, 3.475, 8.819], [5.713, 9.017, 8.994], [2.794, 1.293, 9.311], [2.83, 6.453, 9.436], [7.739, 1.37, 9.279], [7.913, 6.271, 9.421], [3.28, 3.964, 9.725], [3.089, 9.14, 9.794], [8.357, 3.835, 9.749], [8.1, 8.949, 9.578], [5.064, 1.675, 10.42], [5.206, 6.945, 10.368], [0.03, 1.709, 10.503], [-0.036, 6.787, 10.356], [1.665, 2.954, 10.704], [1.583, 7.867, 10.554], [6.786, 2.714, 10.614], [6.509, 8.425, 10.79], [3.761, 0.291, 10.977], [4.189, 5.298, 10.984], [10.392, 0.526, 12.14], [8.999, 5.275, 11.015], [0.53, 4.391, 11.366], [0.814, 9.121, 11.832], [2.172, 1.183, 11.871], [5.831, 4.377, 11.218], [5.155, 9.494, 11.708], [2.979, 6.986, 12.508], [8.142, 3.477, 12.698], [10.4, 1.116, 14.407], [3.214, 3.774, 12.719], [7.837, 0.238, 12.146], [7.77, 6.962, 12.518]], "held_atoms": [0, 1, 2, 3, 4, 5, 6, 7, 8, 9, 10, 11, 12, 13, 14, 15, 16, 17, 18, 19, 20, 21, 22, 23], "kicked_atoms": [86, 95, 97], "direction_of_the_kick": [0, 0, 1], "moves_of_over_0.2_Å_by_the_end_of_the_trial_at_11.56_eV": {"Hf 34": [-0.15, 0.16, 0.12], "Hf 35": [-0.19, 0.17, 0.09], "Hf 36": [-0.15, 0.15, -0.04], "Hf 37": [-0.13, 0.17, -0.02], "Hf 38": [-0.14, 0.15, 0.04], "Hf 39": [-0.2, 0.18, 0.0], "O 40": [-0.2, 0.13, -0.03], "O 42": [-0.15, 0.13, 0.07], "O 43": [-0.14, 0.16, 0.06], "O 47": [-0.13, 0.19, 0.08], "O 48": [-0.17, 0.15, 0.07], "O 50": [-0.16, 0.15, 0.06], "O 51": [-0.14, 0.18, 0.12], "O 53": [-0.14, 0.15, 0.1], "O 54": [-0.09, 0.18, -0.03], "Hf 56": [-0.22, 0.05, -0.02], "Hf 58": [-0.1, 0.19, 0.04], "Hf 59": [-0.15, 0.18, 0.1], "Hf 63": [-0.19, 0.2, 0.14], "O 65": [-0.2, 0.14, 0.17], "O 66": [-0.11, 0.26, 0.14], "O 69": [-0.22, -0.01, -0.15], "O 70": [-0.11, 0.13, 0.1], "O 71": [-0.23, 0.18, 0.15], "O 72": [-0.03, -0.13, 0.3], "O 74": [-0.1, 0.15, 0.09], "O 75": [-0.14, 0.15, 0.17], "O 77": [-0.23, -0.07, 0.11], "O 79": [-0.19, 0.19, 0.26], "Hf 80": [-0.19, -0.23, 0.16], "Hf 81": [0.0, -0.17, -0.19], "Hf 82": [-0.1, 0.17, 0.04], "Hf 83": [-0.01, -0.24, 0.03], "Hf 85": [-0.17, -0.14, 0.26], "Hf 86": [1.79, -1.08, 4.25], "O 89": [0.69, 0.58, 2.9], "O 90": [0.43, 0.09, 0.08], "O 91": [-0.18, -0.1, 0.38], "Cl 93": [-0.37, 0.32, 0.08], "Cl 95": [3.95, -2.79, 2.26], "Cl 96": [-0.21, 0.57, 0.51], "Cl 97": [2.76, 0.28, 5.58], "Cl 98": [-0.1, -0.1, 0.23]}}, "run_times": ["r²SCAN relaxation in VASP (99 atoms): 942 s on 16 vCPUs (AMD EPYC).", "single point in VASP (r²SCAN), 8 runs (95 to 99 atoms): 172 to 2,448 s each on 16 vCPUs (AMD EPYC, Intel Xeon).", "single points of a free atom or molecule in VASP, in several spin states (r²SCAN), 5 runs (3 to 4 atoms): 109 to 255 s each on 16 vCPUs (AMD EPYC, Intel Xeon).", "a leg of a r²SCAN trajectory in VASP, 17 runs (99 atoms): 289 to 5,063 s each on 16 vCPUs (AMD EPYC, Intel Xeon).", "single points in VASP (r²SCAN, r²SCAN+rVV10, PBEsol, RPBE), 2 runs (96 to 99 atoms): 265 to 1,079 s each on 16 vCPUs (Intel Xeon).", "single points of a free atom or molecule in VASP, in several spin states (r²SCAN, r²SCAN+rVV10, PBEsol, RPBE) (3 atoms): 407 s on 16 vCPUs (AMD EPYC).", "r²SCAN single point in VASP, with Bader's charges by critic2 (99 atoms): 238 s on 16 vCPUs (AMD EPYC).", "single points in VASP (r²SCAN, HSE06), 2 runs (96 to 99 atoms): 1,044 to 2,763 s each on 16 vCPUs (AMD EPYC).", "single points of a free atom or molecule in VASP, in several spin states (r²SCAN, HSE06) (3 atoms): 510 s on 16 vCPUs (AMD EPYC)."]}